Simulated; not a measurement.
{"material": "amorphous Ti₀.₉Ta₀.₁O₁.₇₆N₀.₂ on GaN", "family": "amorphous insulators on GaN and silicon carbide", "design": {"channel": "GaN", "host": "Ti", "guest": "Ta", "share": 0.1, "nitrogen": 0.1}, "what": "one periodic stack of amorphous Ti₀.₉Ta₀.₁O₁.₇₆N₀.₂ and GaN(0001), with two interfaces", "formula": "Ga120Ta4Ti33H18N128O73", "method": "Quenched from the melt with the learned potential PET-MAD, and partly relaxed in r²SCAN with the channel's inner planes held. The barriers use this stack's line-up, HSE06 edges for the channel, and dielectric-dependent PBE0 edges for the vibrating glass. The channel is two mirrored halves, whose backs are capped with hydrogen and face each other across a gap.", "check_against_measurements": {"summary": "Barriers for holes were compared with 18 photoemission values from three groups, mostly of simple oxides on GaN. A change of insulator within one group's values was 0.63 eV off, against 1.03 eV for predicting no change, but among the metal oxides alone it was hardly better than predicting no change. Barriers for electrons failed the same check (1.6 eV off, no better than no change), and oxynitrides, the interface's own dipole and the other properties are unchecked.", "properties": {"barrier for holes": {"bar": "missed, with an error in a change of 0.63 eV, where 0.5 was allowed and predicting no change gives 1.03", "least_change_taken_as_resolved": "0.65 eV"}}, "failed": {"barrier for electrons": "an error in a change of 1.63 eV, against a bar of 0.50 and 1.60 for predicting no change"}}, "known_limit": "Against 12 measured cases on GaN and SiC, ten of this method's conduction edges were within about 0.8 eV, as often high as low. MgO's was about 3 eV too low, and that of an oxide of Al and Ti 1.5 eV too high. So a change in the barrier for electrons between insulators was no better than predicting none.", "caveats": ["By our own rule, a cell is partly crystallised if its cations' strongest Bragg peak is over half a perfect crystal's. Glassy ones have 0.15 to 0.4 of it, and some lie between.", "The hybrid's gaps of these glasses can miss those of real films by about 2 eV either way. Silica's is 9.9 eV against a measured 8.9 (Afanas'ev and Stesmans, 2000), and MgO's barriers on GaN are 2.3 eV for holes and 0.1 for electrons, against a measured 1.2 and 2.8 (Supardan and colleagues, 2019)."], "against_photoemission": "This very pair wasn't compared. In the check's TiO₂ on GaN, the insulator's conduction edge over the channel's valence edge is 0.53 eV above one group's measured value, and the barrier for holes is 0.34 eV above one group's measured value. Nitrogen moves the valence edge, and this design may miss by another amount.", "quench_ps": 13.8, "partly_crystallised": false, "strongest_bragg_peak_of_the_cations": 0.309, "barriers_ev": {"electrons": 0.25, "holes": 0.617}, "r2scan_gap_at_one_k_point_ev": 2.314, "largest_force_left_ev_angstrom": 0.222, "structure_from_learned_potential": {"lattice_angstrom": [[9.567, 5.524, 0.0], [-9.567, 5.524, 0.0], [0.0, 0.0, 45.639]], "sites_fractional": [["Ga", 0.9982, 0.5006, 0.6133], ["Ga", 0.1635, 0.8315, 0.6135], ["Ga", 0.9979, 0.9992, 0.6141], ["Ga", 0.1639, 0.3335, 0.6131], ["Ga", 0.3321, 0.6659, 0.6137], ["Ga", 0.3314, 0.1622, 0.6143], ["Ga", 0.4956, 0.4986, 0.6136], ["Ga", 0.6614, 0.832, 0.6137], ["Ga", 0.4938, 0.995, 0.6153], ["Ga", 0.6687, 0.3372, 0.6183], ["Ga", 0.8312, 0.668, 0.6146], ["Ga", 0.8293, 0.1685, 0.6159], ["N", 0.165, 0.6654, 0.6001], ["N", 0.3305, 0.9958, 0.5995], ["N", 0.1659, 0.1669, 0.6009], ["N", 0.3297, 0.4992, 0.5993], ["N", 0.4959, 0.8326, 0.5994], ["N", 0.501, 0.332, 0.602], ["N", 0.6634, 0.6659, 0.6006], ["N", 0.83, 0.0018, 0.6016], ["N", 0.6611, 0.1666, 0.6027], ["N", 0.8306, 0.4995, 0.6009], ["N", 0.9979, 0.8328, 0.5996], ["N", 0.9952, 0.3314, 0.6001], ["Ga", 0.1668, 0.6668, 0.5576], ["Ga", 0.3333, 0.9992, 0.5575], ["Ga", 0.1668, 0.1666, 0.5579], ["Ga", 0.333, 0.5002, 0.5573], ["Ga", 0.4993, 0.8335, 0.5574], ["Ga", 0.5009, 0.3328, 0.5587], ["Ga", 0.6665, 0.6665, 0.5579], ["Ga", 0.8329, 0.0007, 0.5583], ["Ga", 0.6657, 0.1669, 0.559], ["Ga", 0.8323, 0.4994, 0.5582], ["Ga", 0.9999, 0.833, 0.5576], ["Ga", 0.9991, 0.3329, 0.5577], ["N", 0.0, 0.5, 0.5438], ["N", 0.1667, 0.8333, 0.5438], ["N", 0.0, 0.0, 0.5438], ["N", 0.1667, 0.3333, 0.5438], ["N", 0.3333, 0.6667, 0.5438], ["N", 0.3333, 0.1667, 0.5438], ["N", 0.5, 0.5, 0.5438], ["N", 0.6667, 0.8333, 0.5438], ["N", 0.5, 0.0, 0.5438], ["N", 0.6667, 0.3333, 0.5438], ["N", 0.8333, 0.6667, 0.5438], ["N", 0.8333, 0.1667, 0.5438], ["Ga", 0.0, 0.5, 0.501], ["Ga", 0.1667, 0.8333, 0.501], ["Ga", 0.0, 0.0, 0.501], ["Ga", 0.1667, 0.3333, 0.501], ["Ga", 0.3333, 0.6667, 0.501], ["Ga", 0.3333, 0.1667, 0.501], ["Ga", 0.5, 0.5, 0.501], ["Ga", 0.6667, 0.8333, 0.501], ["Ga", 0.5, 0.0, 0.501], ["Ga", 0.6667, 0.3333, 0.501], ["Ga", 0.8333, 0.6667, 0.501], ["Ga", 0.8333, 0.1667, 0.501], ["N", 0.1667, 0.6667, 0.4869], ["N", 0.3333, 1.0, 0.4869], ["N", 0.1667, 0.1667, 0.4869], ["N", 0.3333, 0.5, 0.4869], ["N", 0.5, 0.8333, 0.4869], ["N", 0.5, 0.3333, 0.4869], ["N", 0.6667, 0.6667, 0.4869], ["N", 0.8333, 1.0, 0.4869], ["N", 0.6667, 0.1667, 0.4869], ["N", 0.8333, 0.5, 0.4869], ["N", 0.0, 0.8333, 0.4869], ["N", 1.0, 0.3333, 0.4869], ["Ga", 0.1667, 0.6667, 0.4441], ["Ga", 0.3333, 1.0, 0.4441], ["Ga", 0.1667, 0.1667, 0.4441], ["Ga", 0.3333, 0.5, 0.4441], ["Ga", 0.5, 0.8333, 0.4441], ["Ga", 0.5, 0.3333, 0.4441], ["Ga", 0.6667, 0.6667, 0.4441], ["Ga", 0.8333, 1.0, 0.4441], ["Ga", 0.6667, 0.1667, 0.4441], ["Ga", 0.8333, 0.5, 0.4441], ["Ga", 0.0, 0.8333, 0.4441], ["Ga", 1.0, 0.3333, 0.4441], ["N", 0.0, 0.5, 0.43], ["N", 0.1667, 0.8333, 0.43], ["N", 0.0, 0.0, 0.43], ["N", 0.1667, 0.3333, 0.43], ["N", 0.3333, 0.6667, 0.43], ["N", 0.3333, 0.1667, 0.43], ["N", 0.5, 0.5, 0.43], ["N", 0.6667, 0.8333, 0.43], ["N", 0.5, 0.0, 0.43], ["N", 0.6667, 0.3333, 0.43], ["N", 0.8333, 0.6667, 0.43], ["N", 0.8333, 0.1667, 0.43], ["Ga", 0.0, 0.5, 0.3871], ["Ga", 0.1667, 0.8333, 0.3871], ["Ga", 0.0, 0.0, 0.3871], ["Ga", 0.1667, 0.3333, 0.3871], ["Ga", 0.3333, 0.6667, 0.3871], ["Ga", 0.3333, 0.1667, 0.3871], ["Ga", 0.5, 0.5, 0.3871], ["Ga", 0.6667, 0.8333, 0.3871], ["Ga", 0.5, 0.0, 0.3871], ["Ga", 0.6667, 0.3333, 0.3871], ["Ga", 0.8333, 0.6667, 0.3871], ["Ga", 0.8333, 0.1667, 0.3871], ["N", 0.1667, 0.6667, 0.3731], ["N", 0.3333, 1.0, 0.3731], ["N", 0.1667, 0.1667, 0.3731], ["N", 0.3333, 0.5, 0.3731], ["N", 0.5, 0.8333, 0.3731], ["N", 0.5, 0.3333, 0.3731], ["N", 0.6667, 0.6667, 0.3731], ["N", 0.8333, 1.0, 0.3731], ["N", 0.6667, 0.1667, 0.3731], ["N", 0.8333, 0.5, 0.3731], ["N", 0.0, 0.8333, 0.3731], ["N", 1.0, 0.3333, 0.3731], ["H", 0.3333, 1.0, 0.3508], ["H", 0.1667, 0.1667, 0.3508], ["H", 0.3333, 0.5, 0.3508], ["H", 0.5, 0.8333, 0.3508], ["H", 0.6667, 0.6667, 0.3508], ["H", 0.6667, 0.1667, 0.3508], ["H", 0.8333, 0.5, 0.3508], ["H", 0.0, 0.8333, 0.3508], ["H", 1.0, 0.3333, 0.3508], ["Ga", 0.0011, 0.5065, 0.9981], ["Ga", 0.1658, 0.8366, 0.0011], ["Ga", 0.9948, 0.9983, 0.9998], ["Ga", 0.1634, 0.3331, 0.0002], ["Ga", 0.3267, 0.6665, 0.0002], ["Ga", 0.3333, 0.1691, 0.9999], ["Ga", 0.4978, 0.5033, 0.0003], ["Ga", 0.6564, 0.8322, 0.0017], ["Ga", 0.498, 0.0082, 0.9971], ["Ga", 0.6695, 0.3358, 0.0004], ["Ga", 0.8316, 0.6672, 0.0019], ["Ga", 0.832, 0.1669, 0.0008], ["N", 0.1639, 0.6686, 0.015], ["N", 0.3342, 0.0048, 0.0136], ["N", 0.1634, 0.1645, 0.0136], ["N", 0.3298, 0.5006, 0.0145], ["N", 0.4934, 0.8393, 0.0131], ["N", 0.5017, 0.3369, 0.0132], ["N", 0.6625, 0.6678, 0.015], ["N", 0.8277, 0.9988, 0.0144], ["N", 0.6647, 0.1677, 0.014], ["N", 0.8334, 0.5007, 0.0147], ["N", 0.9991, 0.8348, 0.0147], ["N", 0.9983, 0.3369, 0.0129], ["Ga", 0.1661, 0.6664, 0.0571], ["Ga", 0.3342, 0.0008, 0.0566], ["Ga", 0.1662, 0.1661, 0.0566], ["Ga", 0.3329, 0.5002, 0.0569], ["Ga", 0.4988, 0.8347, 0.0565], ["Ga", 0.5006, 0.3341, 0.0566], ["Ga", 0.666, 0.6665, 0.0574], ["Ga", 0.8329, 0.9997, 0.057], ["Ga", 0.6659, 0.1663, 0.0567], ["Ga", 0.834, 0.4998, 0.057], ["Ga", 0.0003, 0.8337, 0.0571], ["Ga", 0.0, 0.3345, 0.0563], ["N", 0.0, 0.5, 0.0709], ["N", 0.1667, 0.8333, 0.0709], ["N", 0.0, 0.0, 0.0709], ["N", 0.1667, 0.3333, 0.0709], ["N", 0.3333, 0.6667, 0.0709], ["N", 0.3333, 0.1667, 0.0709], ["N", 0.5, 0.5, 0.0709], ["N", 0.6667, 0.8333, 0.0709], ["N", 0.5, 0.0, 0.0709], ["N", 0.6667, 0.3333, 0.0709], ["N", 0.8333, 0.6667, 0.0709], ["N", 0.8333, 0.1667, 0.0709], ["Ga", 0.0, 0.5, 0.1138], ["Ga", 0.1667, 0.8333, 0.1138], ["Ga", 0.0, 0.0, 0.1138], ["Ga", 0.1667, 0.3333, 0.1138], ["Ga", 0.3333, 0.6667, 0.1138], ["Ga", 0.3333, 0.1667, 0.1138], ["Ga", 0.5, 0.5, 0.1138], ["Ga", 0.6667, 0.8333, 0.1138], ["Ga", 0.5, 0.0, 0.1138], ["Ga", 0.6667, 0.3333, 0.1138], ["Ga", 0.8333, 0.6667, 0.1138], ["Ga", 0.8333, 0.1667, 0.1138], ["N", 0.1667, 0.6667, 0.1278], ["N", 0.3333, 1.0, 0.1278], ["N", 0.1667, 0.1667, 0.1278], ["N", 0.3333, 0.5, 0.1278], ["N", 0.5, 0.8333, 0.1278], ["N", 0.5, 0.3333, 0.1278], ["N", 0.6667, 0.6667, 0.1278], ["N", 0.8333, 1.0, 0.1278], ["N", 0.6667, 0.1667, 0.1278], ["N", 0.8333, 0.5, 0.1278], ["N", 0.0, 0.8333, 0.1278], ["N", 1.0, 0.3333, 0.1278], ["Ga", 0.1667, 0.6667, 0.1707], ["Ga", 0.3333, 1.0, 0.1707], ["Ga", 0.1667, 0.1667, 0.1707], ["Ga", 0.3333, 0.5, 0.1707], ["Ga", 0.5, 0.8333, 0.1707], ["Ga", 0.5, 0.3333, 0.1707], ["Ga", 0.6667, 0.6667, 0.1707], ["Ga", 0.8333, 1.0, 0.1707], ["Ga", 0.6667, 0.1667, 0.1707], ["Ga", 0.8333, 0.5, 0.1707], ["Ga", 0.0, 0.8333, 0.1707], ["Ga", 1.0, 0.3333, 0.1707], ["N", 0.0, 0.5, 0.1847], ["N", 0.1667, 0.8333, 0.1847], ["N", 0.0, 0.0, 0.1847], ["N", 0.1667, 0.3333, 0.1847], ["N", 0.3333, 0.6667, 0.1847], ["N", 0.3333, 0.1667, 0.1847], ["N", 0.5, 0.5, 0.1847], ["N", 0.6667, 0.8333, 0.1847], ["N", 0.5, 0.0, 0.1847], ["N", 0.6667, 0.3333, 0.1847], ["N", 0.8333, 0.6667, 0.1847], ["N", 0.8333, 0.1667, 0.1847], ["Ga", 0.0, 0.5, 0.2276], ["Ga", 0.1667, 0.8333, 0.2276], ["Ga", 0.0, 0.0, 0.2276], ["Ga", 0.1667, 0.3333, 0.2276], ["Ga", 0.3333, 0.6667, 0.2276], ["Ga", 0.3333, 0.1667, 0.2276], ["Ga", 0.5, 0.5, 0.2276], ["Ga", 0.6667, 0.8333, 0.2276], ["Ga", 0.5, 0.0, 0.2276], ["Ga", 0.6667, 0.3333, 0.2276], ["Ga", 0.8333, 0.6667, 0.2276], ["Ga", 0.8333, 0.1667, 0.2276], ["N", 0.1667, 0.6667, 0.2417], ["N", 0.3333, 1.0, 0.2417], ["N", 0.1667, 0.1667, 0.2417], ["N", 0.3333, 0.5, 0.2417], ["N", 0.5, 0.8333, 0.2417], ["N", 0.5, 0.3333, 0.2417], ["N", 0.6667, 0.6667, 0.2417], ["N", 0.8333, 1.0, 0.2417], ["N", 0.6667, 0.1667, 0.2417], ["N", 0.8333, 0.5, 0.2417], ["N", 0.0, 0.8333, 0.2417], ["N", 1.0, 0.3333, 0.2417], ["H", 0.3333, 1.0, 0.264], ["H", 0.1667, 0.1667, 0.264], ["H", 0.3333, 0.5, 0.264], ["H", 0.5, 0.8333, 0.264], ["H", 0.6667, 0.6667, 0.264], ["H", 0.6667, 0.1667, 0.264], ["H", 0.8333, 0.5, 0.264], ["H", 0.0, 0.8333, 0.264], ["H", 1.0, 0.3333, 0.264], ["Ti", 0.3159, 0.3364, 0.9414], ["Ti", 0.1533, 0.6695, 0.6821], ["O", 0.5704, 0.2413, 0.9074], ["Ti", 0.3285, 0.9926, 0.678], ["O", 0.4578, 0.6382, 0.7007], ["O", 0.1661, 0.3074, 0.9601], ["O", 0.9646, 0.6193, 0.8055], ["O", 0.6431, 0.0211, 0.9075], ["O", 0.1506, 0.347, 0.6535], ["Ti", 0.8404, 0.8776, 0.7903], ["O", 0.6639, 0.3737, 0.7726], ["O", 0.1645, 0.5098, 0.6963], ["O", 0.6332, 0.7745, 0.8573], ["N", 0.8342, 0.6713, 0.6555], ["O", 0.7709, 0.1502, 0.76], ["O", 0.7076, 0.3634, 0.7188], ["Ti", 0.836, 0.5234, 0.9424], ["O", 0.4768, 0.922, 0.7567], ["O", 0.3261, 0.1137, 0.6525], ["O", 0.5946, 0.5943, 0.7561], ["Ta", 0.3505, 0.3826, 0.8762], ["O", 0.8779, 0.0322, 0.874], ["O", 0.5182, 0.0643, 0.9564], ["Ti", 0.4477, 0.6564, 0.9384], ["Ti", 0.3926, 0.1318, 0.9222], ["O", 0.7556, 0.7826, 0.9093], ["O", 0.1379, 0.5266, 0.8014], ["O", 0.6113, 0.0141, 0.8545], ["O", 0.1766, 0.8368, 0.7567], ["N", 0.0093, 0.5504, 0.9569], ["Ti", 0.7003, 0.7488, 0.7235], ["O", 0.9264, 0.8107, 0.7686], ["Ti", 0.2843, 0.1777, 0.7204], ["O", 0.6197, 0.0727, 0.7075], ["O", 0.7221, 0.7187, 0.8092], ["Ti", 0.6444, 0.9848, 0.7403], ["O", 0.2496, 0.2237, 0.8479], ["N", 0.8078, 0.6564, 0.9607], ["O", 0.2754, 0.7898, 0.8015], ["O", 0.3278, 0.6578, 0.6546], ["O", 0.6771, 0.5671, 0.7081], ["Ti", 0.9374, 0.4568, 0.8271], ["O", 0.9861, 0.5251, 0.7506], ["O", 0.6248, 0.7913, 0.9605], ["O", 0.8108, 0.1549, 0.9605], ["O", 0.5706, 0.1165, 0.7989], ["Ti", 0.7461, 0.1541, 0.8033], ["O", 0.361, 0.9715, 0.9017], ["Ta", 0.1848, 0.0562, 0.8278], ["O", 0.1331, 0.0794, 0.7457], ["Ti", 0.6622, 0.3906, 0.8766], ["O", 0.7288, 0.9743, 0.8081], ["O", 0.9886, 0.9764, 0.6536], ["O", 0.6151, 0.8249, 0.6524], ["O", 0.3443, 0.4796, 0.9113], ["Ti", 0.5693, 0.8468, 0.8318], ["O", 0.1918, 0.8494, 0.961], ["O", 0.177, 0.9114, 0.8508], ["Ti", 0.7969, 0.8091, 0.9476], ["Ti", 0.0591, 0.7362, 0.8674], ["Ti", 0.8072, 0.8421, 0.8734], ["O", 0.9454, 0.9622, 0.9608], ["O", 0.5413, 0.4626, 0.872], ["Ti", 0.2655, 0.6166, 0.8318], ["O", 0.4072, 0.1228, 0.7072], ["O", 0.7004, 0.3631, 0.6599], ["O", 0.8528, 0.244, 0.8401], ["N", 0.8861, 0.8366, 0.7112], ["N", 0.8922, 0.3081, 0.7092], ["O", 0.9901, 0.6533, 0.6979], ["O", 0.4492, 0.4771, 0.6524], ["O", 0.7113, 0.3456, 0.9589], ["O", 0.0089, 0.505, 0.6544], ["O", 0.9097, 0.7618, 0.8634], ["Ti", 0.3434, 0.9372, 0.7789], ["O", 0.732, 0.8759, 0.7568], ["Ti", 0.0491, 0.8965, 0.7373], ["O", 0.1553, 0.9561, 0.7003], ["O", 0.3923, 0.792, 0.8512], ["Ti", 0.5981, 0.4277, 0.7418], ["Ti", 0.4694, 0.9072, 0.8869], ["O", 0.4505, 0.6791, 0.8082], ["Ti", 0.5507, 0.5913, 0.7953], ["N", 0.323, 0.0911, 0.7988], ["Ta", 0.6939, 0.1751, 0.9352], ["Ti", 0.4942, 0.8155, 0.6784], ["Ti", 0.984, 0.8425, 0.6756], ["Ti", 0.8339, 0.3546, 0.7487], ["O", 0.0981, 0.5974, 0.8516], ["N", 0.3137, 0.6629, 0.9585], ["O", 0.1535, 0.8164, 0.6546], ["Ti", 0.0945, 0.6519, 0.7799], ["O", 0.6434, 0.8695, 0.7081], ["O", 0.8378, 0.2114, 0.6561], ["O", 0.0991, 0.7234, 0.9043], ["O", 0.4693, 0.9649, 0.6558], ["O", 0.4647, 0.4979, 0.9595], ["O", 0.5522, 0.2634, 0.8432], ["Ta", 0.3282, 0.4836, 0.6796], ["Ti", 0.7249, 0.2334, 0.6888], ["O", 0.8618, 0.3456, 0.7926], ["O", 0.4182, 0.3017, 0.7455], ["Ti", 0.513, 0.2572, 0.806], ["O", 0.3543, 0.196, 0.959], ["N", 0.3129, 0.2304, 0.9051], ["Ti", 0.0083, 0.3589, 0.6755], ["O", 0.007, 0.9998, 0.8124], ["O", 0.4386, 0.7568, 0.9071], ["O", 0.7799, 0.5098, 0.9044], ["O", 0.2771, 0.3166, 0.7006], ["O", 0.8239, 0.2697, 0.9014], ["Ti", 0.1691, 0.7014, 0.9411], ["O", 0.3135, 0.811, 0.697], ["Ti", 0.7865, 0.1321, 0.8743], ["O", 0.8091, 0.4615, 0.8498], ["O", 0.2842, 0.4856, 0.8521], ["O", 0.4843, 0.4171, 0.8061], ["Ti", 0.798, 0.5408, 0.6829]]}, "structure_after_r2scan": {"lattice_angstrom": [[9.567, 5.524, 0.0], [-9.567, 5.524, 0.0], [0.0, 0.0, 45.639]], "sites_fractional": [["Ga", 0.9981, 0.5009, 0.6134], ["Ga", 0.1675, 0.8322, 0.6129], ["Ga", 0.0007, 0.9992, 0.6137], ["Ga", 0.1654, 0.3332, 0.613], ["Ga", 0.3322, 0.665, 0.6137], ["Ga", 0.3333, 0.1633, 0.6141], ["Ga", 0.4965, 0.498, 0.6141], ["Ga", 0.6621, 0.8318, 0.6153], ["Ga", 0.4991, 0.9982, 0.6148], ["Ga", 0.6701, 0.3356, 0.6186], ["Ga", 0.8334, 0.6681, 0.6149], ["Ga", 0.8304, 0.1675, 0.6153], ["N", 0.1652, 0.6645, 0.5999], ["N", 0.3339, 0.9974, 0.5994], ["N", 0.1676, 0.1673, 0.6006], ["N", 0.3312, 0.4988, 0.5994], ["N", 0.4979, 0.8325, 0.6001], ["N", 0.5033, 0.3327, 0.6021], ["N", 0.6651, 0.6665, 0.6014], ["N", 0.8313, 0.0002, 0.602], ["N", 0.6649, 0.1685, 0.6019], ["N", 0.8305, 0.4989, 0.601], ["N", 0.0003, 0.8323, 0.5996], ["N", 0.9971, 0.3325, 0.6003], ["Ga", 0.1667, 0.6664, 0.5575], ["Ga", 0.3337, 0.9995, 0.5574], ["Ga", 0.1671, 0.1668, 0.5578], ["Ga", 0.3331, 0.5001, 0.5574], ["Ga", 0.4996, 0.8335, 0.5578], ["Ga", 0.5014, 0.3333, 0.5587], ["Ga", 0.6666, 0.6669, 0.5583], ["Ga", 0.8327, 0.0001, 0.5585], ["Ga", 0.6661, 0.1675, 0.5587], ["Ga", 0.8321, 0.4994, 0.5583], ["Ga", 1.0, 0.8328, 0.5575], ["Ga", 0.9994, 0.3332, 0.5577], ["N", 0.0, 0.5, 0.5438], ["N", 0.1667, 0.8333, 0.5438], ["N", 0.0, 0.0, 0.5438], ["N", 0.1667, 0.3333, 0.5438], ["N", 0.3333, 0.6667, 0.5438], ["N", 0.3333, 0.1667, 0.5438], ["N", 0.5, 0.5, 0.5438], ["N", 0.6667, 0.8333, 0.5438], ["N", 0.5, 0.0, 0.5438], ["N", 0.6667, 0.3333, 0.5438], ["N", 0.8333, 0.6667, 0.5438], ["N", 0.8333, 0.1667, 0.5438], ["Ga", 0.0, 0.5, 0.501], ["Ga", 0.1667, 0.8333, 0.501], ["Ga", 0.0, 0.0, 0.501], ["Ga", 0.1667, 0.3333, 0.501], ["Ga", 0.3333, 0.6667, 0.501], ["Ga", 0.3333, 0.1667, 0.501], ["Ga", 0.5, 0.5, 0.501], ["Ga", 0.6667, 0.8333, 0.501], ["Ga", 0.5, 0.0, 0.501], ["Ga", 0.6667, 0.3333, 0.501], ["Ga", 0.8333, 0.6667, 0.501], ["Ga", 0.8333, 0.1667, 0.501], ["N", 0.1667, 0.6667, 0.4869], ["N", 0.3333, 1.0, 0.4869], ["N", 0.1667, 0.1667, 0.4869], ["N", 0.3333, 0.5, 0.4869], ["N", 0.5, 0.8333, 0.4869], ["N", 0.5, 0.3333, 0.4869], ["N", 0.6667, 0.6667, 0.4869], ["N", 0.8333, 1.0, 0.4869], ["N", 0.6667, 0.1667, 0.4869], ["N", 0.8333, 0.5, 0.4869], ["N", 0.0, 0.8333, 0.4869], ["N", 1.0, 0.3333, 0.4869], ["Ga", 0.1667, 0.6667, 0.4441], ["Ga", 0.3333, 1.0, 0.4441], ["Ga", 0.1667, 0.1667, 0.4441], ["Ga", 0.3333, 0.5, 0.4441], ["Ga", 0.5, 0.8333, 0.4441], ["Ga", 0.5, 0.3333, 0.4441], ["Ga", 0.6667, 0.6667, 0.4441], ["Ga", 0.8333, 1.0, 0.4441], ["Ga", 0.6667, 0.1667, 0.4441], ["Ga", 0.8333, 0.5, 0.4441], ["Ga", 0.0, 0.8333, 0.4441], ["Ga", 1.0, 0.3333, 0.4441], ["N", 0.0, 0.5, 0.43], ["N", 0.1667, 0.8333, 0.43], ["N", 0.0, 0.0, 0.43], ["N", 0.1667, 0.3333, 0.43], ["N", 0.3333, 0.6667, 0.43], ["N", 0.3333, 0.1667, 0.43], ["N", 0.5, 0.5, 0.43], ["N", 0.6667, 0.8333, 0.43], ["N", 0.5, 0.0, 0.43], ["N", 0.6667, 0.3333, 0.43], ["N", 0.8333, 0.6667, 0.43], ["N", 0.8333, 0.1667, 0.43], ["Ga", 0.0, 0.5, 0.3871], ["Ga", 0.1667, 0.8333, 0.3871], ["Ga", 0.0, 0.0, 0.3871], ["Ga", 0.1667, 0.3333, 0.3871], ["Ga", 0.3333, 0.6667, 0.3871], ["Ga", 0.3333, 0.1667, 0.3871], ["Ga", 0.5, 0.5, 0.3871], ["Ga", 0.6667, 0.8333, 0.3871], ["Ga", 0.5, 0.0, 0.3871], ["Ga", 0.6667, 0.3333, 0.3871], ["Ga", 0.8333, 0.6667, 0.3871], ["Ga", 0.8333, 0.1667, 0.3871], ["N", 0.1667, 0.6667, 0.3731], ["N", 0.3333, 1.0, 0.3731], ["N", 0.1667, 0.1667, 0.3731], ["N", 0.3333, 0.5, 0.3731], ["N", 0.5, 0.8333, 0.3731], ["N", 0.5, 0.3333, 0.3731], ["N", 0.6667, 0.6667, 0.3731], ["N", 0.8333, 1.0, 0.3731], ["N", 0.6667, 0.1667, 0.3731], ["N", 0.8333, 0.5, 0.3731], ["N", 0.0, 0.8333, 0.3731], ["N", 1.0, 0.3333, 0.3731], ["H", 0.3333, 1.0, 0.3508], ["H", 0.1667, 0.1667, 0.3508], ["H", 0.3333, 0.5, 0.3508], ["H", 0.5, 0.8333, 0.3508], ["H", 0.6667, 0.6667, 0.3508], ["H", 0.6667, 0.1667, 0.3508], ["H", 0.8333, 0.5, 0.3508], ["H", 0.0, 0.8333, 0.3508], ["H", 1.0, 0.3333, 0.3508], ["Ga", 0.0035, 0.5057, 0.9985], ["Ga", 0.1686, 0.8356, 0.0007], ["Ga", 0.997, 0.9975, 1.0], ["Ga", 0.166, 0.332, 0.9999], ["Ga", 0.3296, 0.665, 0.9996], ["Ga", 0.3353, 0.1676, 0.0001], ["Ga", 0.4998, 0.501, 0.0007], ["Ga", 0.659, 0.8305, 0.0015], ["Ga", 0.5006, 0.0064, 0.9978], ["Ga", 0.6715, 0.3342, 0.0007], ["Ga", 0.8336, 0.6664, 0.0025], ["Ga", 0.8342, 0.167, 0.0007], ["N", 0.1675, 0.6685, 0.0148], ["N", 0.3361, 0.0034, 0.0138], ["N", 0.1658, 0.1639, 0.0136], ["N", 0.3319, 0.4994, 0.0144], ["N", 0.4959, 0.8371, 0.013], ["N", 0.5036, 0.3352, 0.0135], ["N", 0.6641, 0.6667, 0.0153], ["N", 0.8294, 0.998, 0.0142], ["N", 0.6671, 0.1667, 0.0143], ["N", 0.8356, 0.4999, 0.015], ["N", 0.0021, 0.8344, 0.0147], ["N", 0.0013, 0.3362, 0.0129], ["Ga", 0.1665, 0.6666, 0.0569], ["Ga", 0.3342, 0.0005, 0.0566], ["Ga", 0.1665, 0.1661, 0.0566], ["Ga", 0.3329, 0.5001, 0.0568], ["Ga", 0.4989, 0.8342, 0.0564], ["Ga", 0.5009, 0.3338, 0.0567], ["Ga", 0.666, 0.6664, 0.0575], ["Ga", 0.8329, 0.9998, 0.0569], ["Ga", 0.6663, 0.1662, 0.0568], ["Ga", 0.8341, 0.4997, 0.0572], ["Ga", 0.0009, 0.8338, 0.0571], ["Ga", 0.0005, 0.3345, 0.0563], ["N", 0.0, 0.5, 0.0709], ["N", 0.1667, 0.8333, 0.0709], ["N", 0.0, 0.0, 0.0709], ["N", 0.1667, 0.3333, 0.0709], ["N", 0.3333, 0.6667, 0.0709], ["N", 0.3333, 0.1667, 0.0709], ["N", 0.5, 0.5, 0.0709], ["N", 0.6667, 0.8333, 0.0709], ["N", 0.5, 0.0, 0.0709], ["N", 0.6667, 0.3333, 0.0709], ["N", 0.8333, 0.6667, 0.0709], ["N", 0.8333, 0.1667, 0.0709], ["Ga", 0.0, 0.5, 0.1138], ["Ga", 0.1667, 0.8333, 0.1138], ["Ga", 0.0, 0.0, 0.1138], ["Ga", 0.1667, 0.3333, 0.1138], ["Ga", 0.3333, 0.6667, 0.1138], ["Ga", 0.3333, 0.1667, 0.1138], ["Ga", 0.5, 0.5, 0.1138], ["Ga", 0.6667, 0.8333, 0.1138], ["Ga", 0.5, 0.0, 0.1138], ["Ga", 0.6667, 0.3333, 0.1138], ["Ga", 0.8333, 0.6667, 0.1138], ["Ga", 0.8333, 0.1667, 0.1138], ["N", 0.1667, 0.6667, 0.1278], ["N", 0.3333, 1.0, 0.1278], ["N", 0.1667, 0.1667, 0.1278], ["N", 0.3333, 0.5, 0.1278], ["N", 0.5, 0.8333, 0.1278], ["N", 0.5, 0.3333, 0.1278], ["N", 0.6667, 0.6667, 0.1278], ["N", 0.8333, 1.0, 0.1278], ["N", 0.6667, 0.1667, 0.1278], ["N", 0.8333, 0.5, 0.1278], ["N", 0.0, 0.8333, 0.1278], ["N", 1.0, 0.3333, 0.1278], ["Ga", 0.1667, 0.6667, 0.1707], ["Ga", 0.3333, 1.0, 0.1707], ["Ga", 0.1667, 0.1667, 0.1707], ["Ga", 0.3333, 0.5, 0.1707], ["Ga", 0.5, 0.8333, 0.1707], ["Ga", 0.5, 0.3333, 0.1707], ["Ga", 0.6667, 0.6667, 0.1707], ["Ga", 0.8333, 1.0, 0.1707], ["Ga", 0.6667, 0.1667, 0.1707], ["Ga", 0.8333, 0.5, 0.1707], ["Ga", 0.0, 0.8333, 0.1707], ["Ga", 1.0, 0.3333, 0.1707], ["N", 0.0, 0.5, 0.1847], ["N", 0.1667, 0.8333, 0.1847], ["N", 0.0, 0.0, 0.1847], ["N", 0.1667, 0.3333, 0.1847], ["N", 0.3333, 0.6667, 0.1847], ["N", 0.3333, 0.1667, 0.1847], ["N", 0.5, 0.5, 0.1847], ["N", 0.6667, 0.8333, 0.1847], ["N", 0.5, 0.0, 0.1847], ["N", 0.6667, 0.3333, 0.1847], ["N", 0.8333, 0.6667, 0.1847], ["N", 0.8333, 0.1667, 0.1847], ["Ga", 0.0, 0.5, 0.2276], ["Ga", 0.1667, 0.8333, 0.2276], ["Ga", 0.0, 0.0, 0.2276], ["Ga", 0.1667, 0.3333, 0.2276], ["Ga", 0.3333, 0.6667, 0.2276], ["Ga", 0.3333, 0.1667, 0.2276], ["Ga", 0.5, 0.5, 0.2276], ["Ga", 0.6667, 0.8333, 0.2276], ["Ga", 0.5, 0.0, 0.2276], ["Ga", 0.6667, 0.3333, 0.2276], ["Ga", 0.8333, 0.6667, 0.2276], ["Ga", 0.8333, 0.1667, 0.2276], ["N", 0.1667, 0.6667, 0.2417], ["N", 0.3333, 1.0, 0.2417], ["N", 0.1667, 0.1667, 0.2417], ["N", 0.3333, 0.5, 0.2417], ["N", 0.5, 0.8333, 0.2417], ["N", 0.5, 0.3333, 0.2417], ["N", 0.6667, 0.6667, 0.2417], ["N", 0.8333, 1.0, 0.2417], ["N", 0.6667, 0.1667, 0.2417], ["N", 0.8333, 0.5, 0.2417], ["N", 0.0, 0.8333, 0.2417], ["N", 1.0, 0.3333, 0.2417], ["H", 0.3333, 1.0, 0.264], ["H", 0.1667, 0.1667, 0.264], ["H", 0.3333, 0.5, 0.264], ["H", 0.5, 0.8333, 0.264], ["H", 0.6667, 0.6667, 0.264], ["H", 0.6667, 0.1667, 0.264], ["H", 0.8333, 0.5, 0.264], ["H", 0.0, 0.8333, 0.264], ["H", 1.0, 0.3333, 0.264], ["Ti", 0.3198, 0.3286, 0.9412], ["Ti", 0.1822, 0.6745, 0.6811], ["O", 0.5722, 0.2335, 0.9105], ["Ti", 0.3518, 0.0028, 0.6753], ["O", 0.4397, 0.6344, 0.7003], ["O", 0.1719, 0.3052, 0.96], ["O", 0.988, 0.6091, 0.8053], ["O", 0.6568, 0.0125, 0.9092], ["O", 0.1507, 0.3425, 0.6536], ["Ti", 0.8661, 0.8649, 0.7914], ["O", 0.6897, 0.3648, 0.7739], ["O", 0.1609, 0.501, 0.6958], ["O", 0.6547, 0.7654, 0.8581], ["N", 0.8549, 0.6724, 0.656], ["O", 0.7932, 0.1421, 0.7586], ["O", 0.6957, 0.3209, 0.721], ["Ti", 0.8374, 0.5179, 0.9435], ["O", 0.5035, 0.9172, 0.7582], ["O", 0.3336, 0.1234, 0.6526], ["O", 0.6168, 0.5826, 0.7593], ["Ta", 0.3694, 0.3697, 0.8758], ["O", 0.8984, 0.0308, 0.877], ["O", 0.5239, 0.0568, 0.9574], ["Ti", 0.4537, 0.6464, 0.9385], ["Ti", 0.3917, 0.1181, 0.9227], ["O", 0.7776, 0.7737, 0.909], ["O", 0.1557, 0.5098, 0.8019], ["O", 0.63, 0.0045, 0.8562], ["O", 0.189, 0.8179, 0.7574], ["N", 0.0134, 0.547, 0.9573], ["Ti", 0.7659, 0.7506, 0.7301], ["O", 0.9192, 0.7836, 0.762], ["Ti", 0.3095, 0.1762, 0.7199], ["O", 0.6368, 0.0279, 0.7037], ["O", 0.7534, 0.7062, 0.8106], ["Ti", 0.6678, 0.9671, 0.7404], ["O", 0.2741, 0.2084, 0.8476], ["N", 0.8117, 0.6542, 0.9616], ["O", 0.2971, 0.7697, 0.8008], ["O", 0.3187, 0.6522, 0.654], ["O", 0.7322, 0.5693, 0.713], ["Ti", 0.9619, 0.4469, 0.8274], ["O", 0.9976, 0.5097, 0.75], ["O", 0.6292, 0.7837, 0.9605], ["O", 0.8205, 0.1622, 0.9604], ["O", 0.6178, 0.117, 0.8024], ["Ti", 0.7877, 0.1483, 0.8024], ["O", 0.3754, 0.9611, 0.9024], ["Ta", 0.2152, 0.0413, 0.8279], ["O", 0.1679, 0.0697, 0.7475], ["Ti", 0.6869, 0.3751, 0.878], ["O", 0.7648, 0.9651, 0.8118], ["O", 0.009, 0.9794, 0.6531], ["O", 0.6254, 0.8254, 0.6547], ["O", 0.3586, 0.469, 0.9107], ["Ti", 0.594, 0.8393, 0.8323], ["O", 0.196, 0.8448, 0.9607], ["O", 0.1994, 0.8943, 0.851], ["Ti", 0.8035, 0.8069, 0.9473], ["Ti", 0.0711, 0.7184, 0.866], ["Ti", 0.8307, 0.8414, 0.8737], ["O", 0.9501, 0.9605, 0.9611], ["O", 0.5591, 0.4439, 0.8736], ["Ti", 0.2905, 0.6073, 0.831], ["O", 0.438, 0.129, 0.705], ["O", 0.706, 0.3565, 0.6606], ["O", 0.8806, 0.2373, 0.8406], ["N", 0.9251, 0.8562, 0.7095], ["N", 0.8874, 0.3003, 0.7069], ["O", 0.0205, 0.6666, 0.6979], ["O", 0.4525, 0.4786, 0.653], ["O", 0.7144, 0.3429, 0.96], ["O", 0.9969, 0.5033, 0.655], ["O", 0.9317, 0.7618, 0.8624], ["Ti", 0.3577, 0.9166, 0.778], ["O", 0.768, 0.8874, 0.7605], ["Ti", 0.0788, 0.8916, 0.7357], ["O", 0.1839, 0.9606, 0.7004], ["O", 0.4136, 0.7836, 0.8512], ["Ti", 0.6234, 0.4192, 0.7431], ["Ti", 0.4847, 0.8979, 0.887], ["O", 0.4797, 0.6702, 0.8094], ["Ti", 0.5782, 0.5769, 0.7978], ["N", 0.3587, 0.0749, 0.8001], ["Ta", 0.6936, 0.1654, 0.935], ["Ti", 0.5206, 0.8192, 0.6841], ["Ti", 0.0117, 0.8477, 0.6741], ["Ti", 0.8425, 0.3375, 0.7485], ["O", 0.1218, 0.586, 0.8515], ["N", 0.3183, 0.6583, 0.9578], ["O", 0.1752, 0.8241, 0.6539], ["Ti", 0.111, 0.6306, 0.7788], ["O", 0.6542, 0.8244, 0.7147], ["O", 0.8364, 0.2029, 0.6556], ["O", 0.1102, 0.7125, 0.9032], ["O", 0.4981, 0.9948, 0.6555], ["O", 0.4685, 0.4904, 0.96], ["O", 0.5788, 0.2482, 0.8459], ["Ta", 0.3237, 0.4733, 0.6797], ["Ti", 0.712, 0.2103, 0.6877], ["O", 0.8904, 0.3375, 0.7923], ["O", 0.4412, 0.2979, 0.7455], ["Ti", 0.5463, 0.2451, 0.8081], ["O", 0.3584, 0.1898, 0.9593], ["N", 0.3123, 0.2154, 0.9054], ["Ti", 0.0028, 0.3547, 0.674], ["O", 0.0411, 0.9791, 0.81], ["O", 0.4594, 0.7473, 0.9066], ["O", 0.7929, 0.5057, 0.9054], ["O", 0.2872, 0.3127, 0.702], ["O", 0.8136, 0.266, 0.899], ["Ti", 0.1726, 0.6957, 0.9409], ["O", 0.3382, 0.8184, 0.6964], ["Ti", 0.8011, 0.1256, 0.8744], ["O", 0.8394, 0.4598, 0.8514], ["O", 0.3082, 0.4749, 0.8514], ["O", 0.5146, 0.4024, 0.8091], ["Ti", 0.8375, 0.5418, 0.681]]}, "definitions": "The barrier for holes is the channel's valence edge less the insulator's, and that for electrons is the insulator's conduction edge less the channel's. By our own rule, the glass's valence edge passes over one filled level for every 20 anions, which in oxides usually puts it 0.2 to 0.7 eV under the highest, and with nitrogen can put it further. Its conduction edge passes over up to as many empty levels that are spread over fewer than ten atoms.", "run_times": ["r²SCAN and HSE06 on the channel's crystal (4 atoms): 11 s on 16 vCPUs (Intel Xeon).", "melt, quench and vibrations of the glass with PET-MAD, 6 runs (106 atoms): 1,967 to 2,781 s each on 4 vCPUs (AMD EPYC).", "r²SCAN relaxation of the glass in the DFT code, 6 runs (106 atoms): 292 to 1,946 s each on 16 vCPUs (AMD EPYC, Intel Xeon).", "levels of the glass in the DFT code, once with HSE06 and twice with dielectric-dependent PBE0, 6 runs (106 atoms): 282 to 633 s each on 16 vCPUs (AMD EPYC, Intel Xeon).", "melt and quench of the insulator on the channel with PET-MAD, 10 runs (286 atoms): 1,204 to 2,540 s each on 16 vCPUs (AMD EPYC, Intel Xeon).", "r²SCAN relaxation of the stack in the DFT code, 10 runs (376 atoms): 294 to 1,005 s each on 16 vCPUs (AMD EPYC, Intel Xeon)."]}